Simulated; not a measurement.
{"formula": "AuIn2", "space_group": "Fm-3m", "property": "sound speeds, the Debye temperature, and rough estimates of the thermal conductivity", "method": {"name": "Christoffel's equation for sound, starting from the crystal as relaxed in RPBE", "program": "dft", "run_in": "RPBE", "by_quantity": ["Debye temperature, longitudinal speed of sound, transverse speed of sound: RPBE, from the elastic constants"], "in_general": "The elastic constants, from strained cells in the ground state's own method, give the speeds and the Debye temperature. Cahill's model gives the conductivity of a glass, and Slack's formula a rough one for the crystal, with no scattering calculated and the anharmonicity guessed from Poisson's ratio. In our test on 51 measured crystals, with r²SCAN's elastic constants, Slack's was typically off by a factor of 2.6, either way. The ground state's own program gives the stresses. Our own scripts fit the elastic constants to them, and apply the published formulas."}, "structure": {"cell": {"a": 6.78}, "sites": [["Au", "4a", 0, 0, 0], ["In", "8c", 0.25, 0.25, 0.25]], "relaxed_in": "RPBE", "starting_structure": "a measured one from the Crystallography Open Database"}, "values": {"longitudinal_sound_speed_of_a_polycrystal_in_km/s": 2.73, "shear_sound_speed_of_a_polycrystal_in_km/s": 1.35, "Debye_mean_of_the_sound_speeds_in_km/s": 1.52, "highest_sound_speed_in_any_direction_in_km/s": 2.75, "lowest_sound_speed_in_any_direction_in_km/s": 1.31, "acoustic_impedance_of_a_polycrystal_in_MRayl": 24.8, "Debye_temperature_from_the_elastic_constants_in_K": 153, "least_lattice_thermal_conductivity_at_300_K_by_Cahill's_model_in_W/(m_K)": 0.34, "lattice_thermal_conductivity_at_300_K_by_Slack's_formula_in_W/(m_K)": null}, "notes_on_the_results": {"notes": ["Sound, from the elastic constants by the DFT code's RPBE: in a polycrystal 2.73 km/s lengthwise and 1.35 in shear, from a bulk modulus of 45.3 GPa, a shear modulus of 16.6 GPa and a density of 9.09 g/cm³. Its acoustic impedance is 24.8 MRayl.", "The three waves' speeds in km/s are 2.69, 1.39 and 1.39 along a. Over all directions they range from 1.31 to 2.75.", "Debye temperature: 153 K, from a mean speed of 1.52 km/s, which is over the single crystal's directions and weights the slowest waves most.", "Cahill's model gives 0.34 W/(m K) at 300 K for the conductivity that its lattice would have as a glass, which is roughly the least that it could have.", "In RPBE it is a metal, whose electrons carry and scatter heat, so Slack's estimate is left out."]}, "run_times": {"this_calculation": ["RPBE relaxation in a fixed cell for the elastic constants, 2 runs (3 atoms, 16×16×16 k-mesh, 3 steps): 9 to 31 s each on 16 vCPUs (AMD EPYC)."]}}